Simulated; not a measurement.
{"molecule": "Hf(EtCp)(NMe2)2", "what": "The cross section and rate for the ionisation of bis(dimethylamido)(ethylcyclopentadienyl)hafnium by electrons, with its polarisability, in the gas", "formula": "C11H21HfN2", "ligands": {"EtCp": "ethylcyclopentadienyl", "NMe2": "dimethylamido"}, "about": "Each species is calculated as one molecule in vacuum, in its lowest form found. Molecules are chosen to fill series, and some have never been made.", "series": ["The ions of Hf(NMe2)2X, in the gas", "The ions of Hf(EtCp)(NMe2)ₙ, in the gas"], "method": {"structure": "The lowest form found of the neutral, a doublet, from starts that the learned potential OrbMol-v2 proposed. It was relaxed in ωB97X-D3(BJ), in PySCF.", "cross_section": "The binary-encounter-Bethe (BEB) model of Kim and Rudd (Phys. Rev. A 50, 3954), a formula with no fitted constant, on the binding and kinetic energies of Hartree–Fock orbitals from PySCF 2.15.1. Those are in def2-TZVP. The level with the largest share (100%) of the orbital that ωB97X-D3(BJ)'s ion lacks is moved to ωB97M-V's vertical ionisation energy, as is any that lies above that, and the others keep Hartree–Fock's energies, which are often too deep. The rates depend strongly on those levels, so they're rougher than the peak. It's the total over all the ions that a collision gives, but leaves out excitation followed by autoionisation. Orbitals of like energies are listed together. Atoms beyond Ne have that basis uncontracted, and SBKJC core potentials, after Huo and Kim (Chem. Phys. Lett. 319, 576). Ionisation from those cores is left out.", "on_G₀W₀'s_levels": "The same sum, on ωB97X-D3(BJ)'s orbitals in that basis, with their binding energies from PySCF's G₀W₀ (density-fitted, by analytic continuation), and with no level moved. Each estimates a band of the photoelectron spectrum, without spin–orbit coupling, though beyond about 20 eV a real band often breaks up into satellites. Levels that DFT puts deeper than 40 eV only keep DFT's energies, and are marked so. A level's make-up is Löwdin's, in the free atoms' orbitals. Each spin has levels of its own, which only roughly stand for the ion's multiplets.", "dipole_and_polarisability": "ωB97M-V without its VV10 term, in PySCF, with all electrons in x2c-TZVPPall and diffuse functions. The polarisability is the electronic part alone, from the dipole in small static fields."}, "checks_against_measurements": ["On 1 measured peak cross section of a transition metal's compound, BEB on Hartree–Fock's levels is off by 0.30 Å² (2.0%), but that is too few to judge. BEB on G₀W₀'s levels is off by 9.7%.", "The rates, and the cross sections away from the peak, aren't checked.", "On 23 measured first photoelectron bands of transition metals' compounds (mostly closed shells), G₀W₀ is off by a mean of 0.25 eV (2.6%) and at most 0.7 eV, which passes the limit of 5% that was set beforehand. Their deeper levels aren't checked.", "On 16 measured polarisabilities (of hydrides, halides, three metallocenes and OsO4), ωB97M-V is off by a mean of 0.31 Å³ (3.6%), which passes the limit of 6% that was set beforehand, as do its trends. It had no case like this one, so this counts as unchecked."], "vertical_ionisation_energy_eV": {"ωB97M-V": 5.33, "PBE0-D3(BJ)": 5.34, "r²SCAN-D4": 5.43, "B2GP-PLYP-D3(BJ)": 5.27}, "Hartree–Fock_orbitals_[binding_eV,kinetic_eV,electrons]": [[6.3, 24.8, 1, "moved to the ionisation energy"], [8.7, 37.2, 2], [9.0, 33.1, 3], [9.2, 35.9, 2], [9.3, 31.4, 1], [12.1, 41.2, 4], [13.3, 33.6, 4], [13.6, 33.5, 6], [14.3, 28.0, 4], [14.5, 34.2, 2], [14.7, 27.6, 2], [15.0, 33.7, 4], [15.8, 30.2, 2], [15.9, 33.6, 4], [16.4, 27.0, 6], [17.0, 25.7, 4], [18.6, 30.3, 2], [19.8, 32.1, 2], [20.3, 35.1, 2], [22.1, 39.7, 4], [23.1, 35.9, 2], [25.6, 37.9, 6], [26.3, 40.6, 2], [28.6, 36.3, 2], [31.5, 46.6, 4], [32.1, 38.9, 2], [42.5, 44.1, 1], [43.8, 42.5, 5], [80.1, 33.0, 2], [305.7, 435.9, 22], [422.0, 601.9, 4]], "BEB_cross_section_Å²": {"8 eV": 0.91, "10 eV": 2.09, "12 eV": 3.81, "15 eV": 6.96, "20 eV": 14.3, "30 eV": 25.4, "50 eV": 34.5, "70 eV": 36.4, "100 eV": 35.3, "200 eV": 27.9, "500 eV": 16.3, "1000 eV": 9.88}, "its_peak": {"eV": 73, "Å²": 36.4}, "BEB_rate_coefficient_for_Maxwellian_electrons_m³_per_s": {"kT = 2 eV": {"value": 2.9e-15, "with_the_methods'_highest_and_lowest_ionisation_energies": [2.8e-15, 3e-15]}, "kT = 3 eV": {"value": 1.3e-14, "with_the_methods'_highest_and_lowest_ionisation_energies": [1.3e-14, 1.4e-14]}, "kT = 5 eV": {"value": 6.1e-14, "with_the_methods'_highest_and_lowest_ionisation_energies": [6e-14, 6.2e-14]}, "kT = 10 eV": {"value": 2.7e-13, "with_the_methods'_highest_and_lowest_ionisation_energies": [2.7e-13, 2.7e-13]}}, "on_G₀W₀'s_levels": {"G₀W₀_levels_[binding_eV,kinetic_eV,electrons,make-up]": [[5.4, 25.3, 1, "67% Hf 5d, 24% Hf 6s"], [7.8, 40.4, 2, "68% N 2p"], [8.2, 39.1, 2, "62% N 2p"], [8.6, 32.6, 2, "82% C 2p"], [8.8, 32.3, 2, "82% C 2p"], [10.9, 42.3, 4, "43% N 2p, 22% C 2p"], [12.2, 34.7, 4, "68% C 2p, 30% H 1s"], [12.6, 33.6, 4, "62% C 2p, 29% H 1s"], [12.8, 34.3, 2, "53% C 2p, 32% H 1s"], [13.1, 35.4, 2, "74% C 2p, 23% H 1s"], [13.5, 29.7, 8, "68% C 2p, 27% H 1s"], [13.5, 35.1, 2, "72% C 2p, 24% H 1s"], [14.5, 30.7, 2, "70% C 2p, 23% H 1s"], [14.7, 34.9, 4, "48% C 2p, 28% N 2p"], [15.1, 27.4, 6, "53% C 2p, 26% H 1s"], [15.6, 25.9, 4, "57% C 2p, 24% H 1s"], [16.7, 31.9, 2, "63% C 2p, 21% H 1s"], [17.6, 31.4, 2, "53% C 2p, 26% H 1s"], [17.9, 35.8, 2, "51% C 2p, 24% C 2s"], [19.6, 40.7, 4, "32% H 1s, 23% C 2p"], [20.3, 36.8, 2, "38% C 2s, 31% C 2p"], [22.4, 39.5, 8, "50% C 2s, 23% H 1s"], [24.6, 37.0, 2, "59% C 2s"], [26.7, 47.1, 4, "38% N 2s, 30% C 2s"], [26.9, 39.5, 2, "59% C 2s, 21% C 2p"], [38.8, 42.9, 4, "97% Hf 5p"], [39.2, 42.6, 2, "96% Hf 5p"], [71.8, 33.5, 2, "96% Hf 5s", "DFT's"], [279.7, 435.5, 22, "99% C 1s", "DFT's"], [391.1, 601.4, 4, "100% N 1s", "DFT's"]], "BEB_cross_section_Å²": {"8 eV": 0.911, "10 eV": 2.67, "12 eV": 4.74, "15 eV": 9.16, "20 eV": 18.2, "30 eV": 30.7, "50 eV": 40.3, "70 eV": 42.0, "100 eV": 40.3, "200 eV": 31.5, "500 eV": 18.3, "1000 eV": 11.0}, "its_peak": {"eV": 70, "Å²": 42.0}, "BEB_rate_coefficient_for_Maxwellian_electrons_m³_per_s": {"kT = 2 eV": 3.5e-15, "kT = 3 eV": 1.6e-14, "kT = 5 eV": 7.7e-14, "kT = 10 eV": 3.3e-13}, "agreement": "Its first level, at 5.36 eV, is 1% above ωB97M-V's vertical ionisation energy. Its peak is 15% above that on Hartree–Fock's levels, and its rate at kT = 3 eV is 24% above theirs."}, "in_ωB97M-V": {"dipole_moment_D": 0.57, "mean_polarisability_Å³": 28.8}, "atoms_in_ωB97X-D3(BJ)_Å": "Hf 0.000 0.000 0.000; C -0.929 -2.355 -0.016; C -0.349 -2.109 -1.293; C 0.804 -2.872 -1.899; C 1.686 -2.048 -2.837; C -1.123 -1.088 -1.907; C -2.153 -0.684 -1.005; C -2.036 -1.495 0.157; H -0.556 -3.083 0.706; H 0.394 -3.739 -2.448; H 1.415 -3.291 -1.083; H 2.508 -2.658 -3.241; H 2.119 -1.184 -2.307; H 1.111 -1.659 -3.692; H -0.944 -0.664 -2.896; H -2.935 0.049 -1.202; H -2.662 -1.426 1.047; C -0.125 -0.853 3.133; N 0.228 0.015 2.034; C 0.912 1.214 2.498; H -0.790 -0.344 3.859; H -0.648 -1.750 2.770; H 0.771 -1.190 3.693; H 1.137 1.892 1.655; H 1.872 0.981 3.002; H 0.290 1.789 3.211; C 2.788 1.261 -0.541; N 1.422 1.110 -0.999; C 1.209 1.729 -2.291; H 2.937 0.749 0.424; H 3.065 2.326 -0.402; H 3.514 0.825 -1.257; H 0.160 1.614 -2.612; H 1.423 2.816 -2.269; H 1.852 1.283 -3.078", "run_times": ["ωB97X-D3(BJ) relaxations of a neutral species, with its vibrations, and its single points in four functionals and with spin–orbit coupling, and its ions at that structure, its Hartree–Fock orbitals and its dipole in small fields, in PySCF (35 atoms): 6,017 s on 16 vCPUs (AMD EPYC).", "ωB97X-D3(BJ) single points of a neutral and its cation, with the neutral's Hartree–Fock orbitals and G0W0 levels, in PySCF (35 atoms): 1,343 s on 32 vCPUs (Intel Xeon)."]}